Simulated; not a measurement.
{"material": "Gd on InAs(001)", "family": "semiconductors under one contact", "design": {"semiconductor": "InAs", "face": "(001)", "contact": "Gd"}, "name": "Gd on InAs(001)", "semiconductor": "InAs", "semiconductor_face": "(001)", "contact": "Gd", "contact_structure": "hcp", "contact_space_group": "P6_3/mmc", "spin": "none, so any magnetic order is left out", "terminating_element": null, "segregated_element": null, "method": "Periodic cells of alternating semiconductor and contact, each with two interfaces and its own orientation of the contact, which takes the strain. The learned potential PET-MAD chose each cell's endings and arrangement. Our DFT code then relaxed all but the semiconductor's middle in r²SCAN (PAW, 480 eV). A barrier joins r²SCAN's Fermi level to the bulk's HSE06 band edges through the electrostatic potential in that middle, with spin–orbit coupling in the valence edge. It and the interface energy are means of the cell's two interfaces. The interface energy is against the bulk semiconductor and the strained contact, whose strain energy is the learned potential's, at the chemical potentials given, and against the pure element for any added atoms. A relaxation has settled once its forces are under 0.12 eV/Å and the next step promises under 0.03 eV, or once they are under 0.35 eV/Å and two steps have gained under 0.03 eV.", "check_against_measurements": {"summary": "The calculated electron barriers were compared with 84 published values, for cleanly laid metals and a few silicides on 16 semiconductors, and their difference between two semiconductors under one contact was 0.42 eV off (root mean square), or 0.38 eV without two partly finished cases. Diamond, SiC, GaN and ZnO were then set aside, as their barriers had been 0.6 to 1.2 eV off in separate checks of changing the contact, and on the other eleven it was 0.30 eV off, against 0.58 eV for predicting none, with barriers that were 0.16 eV too low on average, and nearly 0.4 eV on ZnS, ZnTe and CdTe. The difference between two contacts on one III–V crystal was worse than predicting none, and so was that between two nitrides or other such compounds on Si or Ge. On Ge, counting a later comparison, six of the seven contacts that were calculated under 0.35 eV measure 0.49 to 0.60. The ordered alloys, InAs, GaSb, AlSb, AlP, BP, BAs, BeTe, CdSe, the polar faces of CdS, compound contacts on any of these but Si and Ge, hole barriers, interface energies and the effect of changing the face are unchecked.", "properties": {"electron barrier": {"bar": "missed, with an error in a change of 0.42 eV, against a bar of 0.40 and 1.50 for predicting no change, once two partly finished cases are counted", "least_change_taken_as_resolved": "0.45 eV"}}, "failed": {"a barrier's change between two contacts on one III–V crystal": "an error in a change of 0.22 eV, against a bar of 0.40 and 0.17 for predicting no change", "a barrier's change between two nitrides or other such compounds on Si or Ge": "an error in a change of 0.36 eV, against a bar of 0.40 and 0.26 for predicting no change"}}, "known_limit": "Where our DFT code holds a lanthanide's 4f shell in the core, it uses pslibrary's PAW files with an added f projector. That projector was set by agreement with VASP, so a repeat in VASP isn't wholly independent.", "notes": ["arsenic's chemical potential is against its layers as r²SCAN relaxed them, which lie much further apart than in grey arsenic", "the 4f electrons of Gd are held in the core, as for a trivalent atom", "every interface is clean and at 0 K; the search lets the outer 3 to 4 Å of each crystal mix, which for a reactive metal can take up most or all of the contact, as that may be only 11 Å thick", "the search is short and can miss the lowest arrangement, and the barriers have no image lowering or band bending", "the k-mesh is shifted to leave out the zone's centre, so states at a band's very edge aren't sampled; a negative barrier means that the Fermi level lies in the band, and its size is rough", "VASP supplied the band edges' small steps from the k-mesh to the true extrema, and the spin–orbit shift", "the learned potential was given Y in place of Gd"], "caution": "Some of these results are doubtful; see the notes after them.", "electron_barrier_eV": -0.67, "hole_barrier_eV": 0.92, "hse06_band_gap_eV": 0.25, "interface_energy_J_per_m2": -3.59, "values_are": "means over the cells", "cells_without_a_result": 0, "barrier_standard_error_eV": 0.15, "barrier_standard_error_is": "from the difference between a cell's two interfaces", "chemical_potentials_against_the_elements_eV": {"In": -0.39, "As": -0.39, "Gd": 0.0}, "cells": [{"contact_face": "(0001)", "contact_strains_percent": [-0.1, -3.9], "area_angstrom2": 56.0, "formula": "As29Gd25In24", "electron_barrier_eV": -0.67, "hole_barrier_eV": 0.92, "interface_energy_J_per_m2": -3.59, "rough_electron_barriers_at_the_semiconductors_upper_and_lower_faces_from_the_field_in_its_middle_eV": [-0.83, -0.52], "depth_of_the_deepest_atom_whose_bonding_differs_from_the_bulks_angstrom": 4.5, "k_mesh": [6, 4, 1], "largest_force_eV_per_angstrom": 0.108, "relaxation_settled": true, "thickest_mixed_layer_angstrom": 6.8, "contact_atoms": 25, "contact_atoms_over_3.6_angstrom_from_the_semiconductors": 0, "structure_from_the_learned_potential": {"lattice_angstrom": [[4.319, 4.319, 0.0], [-8.638, 4.319, 0.0], [-3.928, 0.518, 39.135]], "species": ["As", "As", "Gd", "Gd", "Gd", "Gd", "As", "Gd", "As", "Gd", "In", "In", "Gd", "Gd", "In", "As", "Gd", "As", "As", "In", "In", "In", "As", "As", "As", "In", "In", "In", "As", "As", "As", "In", "In", "In", "As", "As", "As", "In", "In", "In", "As", "As", "As", "In", "In", "In", "As", "As", "As", "In", "In", "In", "As", "As", "As", "Gd", "Gd", "Gd", "As", "In", "In", "As", "Gd", "Gd", "Gd", "As", "In", "As", "Gd", "Gd", "Gd", "Gd", "Gd", "Gd", "Gd", "Gd", "Gd", "Gd"], "cartesian_positions_angstrom": [[-2.15, 6.615, -17.258], [-1.484, 2.106, -17.285], [0.183, 4.686, -16.879], [-3.712, 4.049, -16.774], [-7.058, 5.424, -16.119], [-4.986, 7.666, -16.073], [1.228, 3.64, -14.585], [-2.027, 6.585, -14.387], [-4.67, 4.978, -14.344], [-1.719, 2.086, -14.338], [-8.167, 4.61, -13.23], [-0.525, 4.654, -12.49], [-5.952, 6.796, -12.41], [-3.939, 3.682, -11.82], [-2.714, 6.736, -11.255], [1.478, 4.51, -10.599], [-0.469, 1.979, -10.506], [-6.178, 4.78, -10.244], [-2.185, 4.378, -9.74], [4.176, 3.926, -8.713], [0.062, 4.369, -8.273], [-4.399, 4.33, -8.301], [-4.311, 6.461, -6.816], [-0.002, 2.014, -7.034], [-0.009, 6.501, -6.828], [-2.16, 2.16, -5.344], [-2.16, 6.478, -5.344], [2.16, 2.16, -5.344], [-2.16, 4.319, -3.818], [-6.478, 4.319, -3.818], [2.16, 4.319, -3.818], [-4.319, 8.638, -2.29], [0.0, 4.319, -2.29], [-4.319, 4.319, -2.29], [0.0, 2.16, -0.764], [-4.319, 2.16, -0.764], [-4.319, 6.478, -0.764], [-2.16, 6.478, 0.764], [-6.478, 6.478, 0.764], [-2.16, 2.16, 0.764], [-6.478, 4.319, 2.29], [2.16, 4.319, 2.29], [-2.16, 4.319, 2.29], [0.0, 4.319, 3.818], [-4.319, 4.319, 3.818], [0.0, 0.0, 3.818], [-4.319, 2.16, 5.344], [-4.319, 6.478, 5.344], [0.0, 2.16, 5.344], [-6.475, 6.412, 6.833], [-2.178, 2.029, 6.808], [-2.122, 6.525, 6.973], [2.172, 4.253, 8.552], [-2.322, 3.888, 8.823], [-6.452, 4.656, 8.91], [-4.131, 6.527, 9.374], [-0.129, 6.062, 9.538], [-0.058, 2.136, 9.478], [-2.227, 6.366, 11.45], [-2.513, 3.542, 11.749], [3.103, 4.065, 11.651], [0.278, 4.058, 11.567], [-3.981, 6.226, 13.548], [0.792, 1.886, 13.201], [-0.221, 6.103, 13.516], [-6.015, 4.405, 14.346], [2.673, 4.464, 14.573], [-1.925, 5.436, 15.823], [-3.46, 7.887, 16.502], [-4.287, 3.95, 16.585], [2.168, 2.177, 16.564], [-1.21, 2.56, 16.455], [0.648, 5.045, 17.074], [-2.196, 5.788, 19.045], [-3.226, 2.579, 19.833], [3.419, 4.208, 19.388], [-5.775, 4.977, 19.474], [0.258, 2.97, 19.799]]}, "structure_relaxed_in_r2scan": {"lattice_angstrom": [[4.319, 4.319, 0.0], [-8.638, 4.319, 0.0], [-4.025, 0.36, 39.265]], "species": ["As", "As", "Gd", "Gd", "Gd", "Gd", "As", "Gd", "As", "Gd", "In", "In", "Gd", "Gd", "In", "As", "Gd", "As", "As", "In", "In", "In", "As", "As", "As", "In", "In", "In", "As", "As", "As", "In", "In", "In", "As", "As", "As", "In", "In", "In", "As", "As", "As", "In", "In", "In", "As", "As", "As", "In", "In", "In", "As", "As", "As", "Gd", "Gd", "Gd", "As", "In", "In", "As", "Gd", "Gd", "Gd", "As", "In", "As", "Gd", "Gd", "Gd", "Gd", "Gd", "Gd", "Gd", "Gd", "Gd", "Gd"], "cartesian_positions_angstrom": [[-2.506, 6.832, -17.251], [-1.709, 2.389, -17.376], [-0.068, 4.938, -16.959], [-4.066, 4.21, -16.962], [-7.113, 5.599, -15.973], [-5.276, 8.228, -16.541], [1.068, 3.818, -14.683], [-2.356, 6.747, -14.384], [-4.623, 4.673, -14.275], [-2.139, 2.35, -14.418], [-8.466, 4.844, -13.355], [-0.766, 4.74, -12.589], [-6.052, 6.841, -12.526], [-4.112, 3.553, -11.592], [-3.075, 6.823, -11.176], [1.306, 4.653, -10.736], [-0.608, 2.053, -10.596], [-6.263, 4.872, -10.239], [-2.229, 4.459, -9.689], [4.111, 3.957, -8.745], [0.042, 4.385, -8.313], [-4.447, 4.378, -8.276], [-4.322, 6.516, -6.8], [0.006, 2.032, -7.017], [-0.013, 6.511, -6.822], [-2.16, 2.16, -5.344], [-2.16, 6.478, -5.344], [2.16, 2.16, -5.344], [-2.16, 4.319, -3.818], [-6.478, 4.319, -3.818], [2.16, 4.319, -3.818], [-4.319, 8.638, -2.29], [0.0, 4.319, -2.29], [-4.319, 4.319, -2.29], [0.0, 2.16, -0.764], [-4.319, 2.16, -0.764], [-4.319, 6.478, -0.764], [-2.16, 6.478, 0.764], [-6.478, 6.478, 0.764], [-2.16, 2.16, 0.764], [-6.478, 4.319, 2.29], [2.16, 4.319, 2.29], [-2.16, 4.319, 2.29], [0.0, 4.319, 3.818], [-4.319, 4.319, 3.818], [0.0, 0.0, 3.818], [-4.319, 2.16, 5.344], [-4.319, 6.478, 5.344], [0.0, 2.16, 5.344], [-6.478, 6.348, 6.868], [-2.176, 2.082, 6.865], [-2.132, 6.495, 6.949], [2.165, 4.248, 8.516], [-2.328, 3.935, 8.875], [-6.423, 4.623, 8.991], [-4.143, 6.585, 9.377], [-0.181, 6.138, 9.576], [-0.003, 2.211, 9.518], [-2.292, 6.376, 11.518], [-2.485, 3.492, 11.805], [3.042, 4.208, 11.628], [0.246, 4.146, 11.615], [-4.055, 6.226, 13.629], [0.599, 1.908, 13.279], [-0.268, 6.144, 13.619], [-6.155, 4.401, 14.373], [2.48, 4.454, 14.564], [-2.098, 5.578, 15.982], [-3.712, 8.027, 16.571], [-4.48, 3.902, 16.742], [1.994, 2.176, 16.563], [-1.44, 2.693, 16.304], [0.54, 5.061, 17.188], [-2.406, 5.841, 19.12], [-3.404, 2.516, 20.082], [3.163, 3.975, 19.537], [-6.045, 4.891, 19.538], [-0.049, 2.821, 19.679]]}}], "notes_on_the_results": {"notes": ["in cell 1 the two interfaces together are rich in the semiconductor's anions, as the search could choose among a face's endings and add atoms; a real contact with fewer to draw on could have another barrier", "in cell 1 none of the contact's atoms is clear of the semiconductor's, so the Fermi level is the reacted layer's, which needn't be a metal", "the chemical potentials given are in the middle of the range that the two crystals allow; the search could add or remove atoms at those, as if from a reservoir, and the interface energy includes what that gained; had the two crystals been their only source, with pure elements left over, the same cells would give about −3.3 J/m², or less if those elements reacted in turn", "at electron barriers under 0.11 eV the Fermi level is inside r²SCAN's own conduction band, whose electrons may hold the barrier up", "in its cell the two crystals have mixed, so the interface isn't abrupt: the barrier there is that of the mixed layer found, and not of the contact's own crystal and face, and the interface energy includes the heat of that reaction, as far as this thin cell and short search let it go"]}, "run_times": ["structure search with the learned potential PET-MAD (78 atoms): 609 s on 16 vCPUs (AMD EPYC).", "r²SCAN relaxation in our DFT code (78 atoms): 620 s on 16 vCPUs (Intel Xeon).", "r²SCAN single point in our DFT code (78 atoms): 496 s on 16 vCPUs (AMD EPYC)."]}